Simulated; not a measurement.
{"material": "amorphous Si₉₂B₈ oxynitride with 61% N", "family": "silicate glasses and oxynitrides", "design": {"base": "Si", "second": "B", "second_percent": 8, "third": null, "third_percent": 0, "fourth": null, "fourth_percent": 0, "nitrogen": 61}, "nominal_atomic_percent": {"B": 3.2, "N": 36.62, "O": 23.41, "Si": 36.77}, "method": "The learned potential PET-MAD-S 1.6 cooled 6 melts of about 100 atoms (starting temperature 3900 to 4400 K) at 110 to 120 K/ps, with its pressure corrected to DFT's, to 45% of their starting temperature, and then to 300 K in a few ps. r²SCAN+rVV10 then relaxed each glass's atoms and volume at 0 K. Springs kept the hot anions from pairing. So fast a quench leaves more disorder than a real glass has, and the composition may really crystallise or unmix. VASP then calculated the cells in r²SCAN+rVV10 at one k-point, without spin. A cell counts as relaxed if no force is over 0.15 eV/Å. A learned potential proposes how the ions follow a strain or a field, and directions in which it slides are pinned. That can leave one cell's modulus a fifth too high. The moduli are Voigt's averages, an upper bound. Neighbours are counted within 1.32 times the cation's usual distance to its three nearest anions, and their means are over the cations. The mean bond length averages each kind of bond's median. The formation energy is from the elements' crystals and molecules, whose runs had their own cutoff and k-meshes, with no correction. The electrons' responses are plain r²SCAN's. The spectrum is of independent electrons on a finer mesh, with the empty bands raised by HSE06's shift. Tauc's line is fitted where α is 30,000 to 200,000 per cm, and no gap is given where it ends well below the cells' lowest transitions. The index is at 633 nm, from ε∞ in a finite field, with that spectrum's dispersion.", "check_against_measurements": {"summary": "Against measurements on dense films and bulk glasses of oxides and oxynitrides, this method's mean error, and its root-mean-square error in a change, were: density 1% low and 5% (45 cases); Young's modulus 18% low and 21% (29 cases); index 1% high and 3% (34 cases); dielectric constant κ 3% low and 37% (76 cases); Tauc gap 13% low and 23% (31 cases, and 1 with no value). Over amorphous materials of all sorts, they were 1% high and 2% for 50 bond lengths, and 1% high and 13% for 53 coordination numbers. No formation energy or thermal conductivity was compared.", "properties": {"density": {"bar": "met", "least_change_taken_as_resolved": "12%"}, "Young's modulus": {"bar": "missed, with an error in a change of 21% (23% among films), against a bar of 11% and 64% for predicting no change", "least_change_taken_as_resolved": "26%"}, "refractive index": {"bar": "missed, with an error in a change of 4.1% among films, against a bar of 3.5% and 19% for predicting no change", "least_change_taken_as_resolved": "7%"}, "dielectric constant κ": {"bar": "missed, with an error in a change of 37% (45% among films), against a bar of 15% and 90% for predicting no change", "least_change_taken_as_resolved": "57%"}, "Tauc gap": {"bar": "missed, with an error in a change of 23%, against a bar of 9% and 39% for predicting no change", "least_change_taken_as_resolved": "26%"}, "mean bond length": {"bar": "missed, with an error in a change of 2.7% among films, against a bar of 2% and 22% for predicting no change", "least_change_taken_as_resolved": "4%"}, "mean coordination number": {"bar": "missed, with an error in a change of 13% (15% among films), against a bar of 10% and 69% for predicting no change", "least_change_taken_as_resolved": "17%"}}}, "density_g_per_cm3": {"mean": 2.822, "standard_error": 0.036, "cells": 6}, "youngs_modulus_gpa": {"mean": 183.444, "standard_error": 6.604, "cells": 6}, "refractive_index": {"mean": 1.85, "standard_error": 0.006, "cells": 4}, "static_dielectric_constant": {"mean": 6.971, "standard_error": 0.192, "cells": 4}, "tauc_gap_ev": {"mean": 4.974, "standard_error": 0.104, "cells": 4}, "mean_coordination": {"mean": 3.946, "standard_error": 0.015, "cells": 6}, "mean_bond_length_angstrom": {"mean": 1.688, "standard_error": 0.002, "cells": 6}, "formation_energy_ev_per_atom": {"mean": -1.672, "standard_error": 0.005, "cells": 6}, "reuss_lower_bound_on_youngs_modulus_gpa": 175.934, "neighbours": {"B": {"N": {"number": 2.105, "median_distance_angstrom": 1.465}, "O": {"number": 0.947, "median_distance_angstrom": 1.372}}, "N": {"B": {"number": 0.181, "median_distance_angstrom": 1.465}, "Si": {"number": 2.796, "median_distance_angstrom": 1.737}}, "O": {"B": {"number": 0.128, "median_distance_angstrom": 1.372}, "Si": {"number": 1.95, "median_distance_angstrom": 1.632}}, "Si": {"N": {"number": 2.784, "median_distance_angstrom": 1.737}, "O": {"number": 1.239, "median_distance_angstrom": 1.632}}}, "spectrum": {"note": "Near and below the gap it includes the defect states that so fast a quench leaves.", "photon_energy_ev": [4.0, 4.5, 5.0, 5.5, 6.0, 6.5, 7.0, 7.5, 8.0], "epsilon_2": [0.009, 0.02, 0.134, 0.16, 0.386, 0.754, 1.176, 1.453, 1.942]}, "notes_on_the_results": {"remarks": ["HSE06's highest filled and lowest empty levels at Γ, which may be a defect's, lie 4.55, 4.00, 3.83, 3.73 eV apart in the cells. It puts the six levels on each side of the gap 0.94 eV further apart, on average, than r²SCAN does.", "Tauc's line is fitted to the cells' mean r²SCAN spectrum of independent electrons, raised by that much, where α is 30,000 to 200,000 cm⁻¹. α first reaches 10,000 cm⁻¹ at 4.95 eV and 100,000 cm⁻¹ at 6.45 eV.", "The cells' own indices are 1.832, 1.860, 1.857, 1.849, and those cells' mean density is 2.843 g/cm³."]}, "run_times": ["melt and quench on the learned potential PET-MAD-S 1.6 (with VASP's single points, to correct its pressure), 6 runs (100 to 103 atoms): 5,249 to 10,079 s each on 4 vCPUs (AMD EPYC).", "r²SCAN+rVV10 relaxation in VASP, 6 runs (100 to 103 atoms): 181 to 425 s each on 16 vCPUs (AMD EPYC, Intel Xeon).", "r²SCAN response to a field in VASP, 4 runs (100 atoms): 441 to 1,616 s each on 16 vCPUs (AMD EPYC, Intel Xeon).", "r²SCAN+rVV10 force constants in VASP, 4 runs (100 atoms): 411 to 1,844 s each on 16 vCPUs (AMD EPYC, Intel Xeon).", "r²SCAN+rVV10 elastic constants in VASP, 6 runs (100 to 103 atoms): 544 to 1,264 s each on 16 vCPUs (AMD EPYC, Intel Xeon).", "HSE06 levels in VASP, 4 runs (100 atoms): 94 to 115 s each on 16 vCPUs (AMD EPYC, Intel Xeon).", "r²SCAN optical spectrum in VASP, 4 runs (100 atoms): 463 to 654 s each on 16 vCPUs (AMD EPYC, Intel Xeon)."]}